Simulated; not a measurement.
{"film": "amorphous In–Ga–Zn oxide (In:Ga:Zn = 1:1:4)", "defect": "one H in an oxygen vacancy", "method": "Plane-wave PAW DFT in VASP 6.6.1, with the potentials In_d, Ga_d_GW, Zn, O and H, at 450 eV, in a periodic amorphous cell of about 72 metal atoms, made self-consistent at the one k-point (¼, ¼, ¼). Each run begins with a rough one in PBEsol, which in a charged cell gives a BRMIX warning, as it starts from neutral atoms. Every run is a single point at a structure that r²SCAN relaxed in our DFT code, in a cell that a learned potential had quenched. A defect's structure is a minimum from a search about one site. It needn't be the lowest there, nor its charge the stable one. The cell has one defect for about 100 O, and a uniform background cancels any charge. Its O are matched to the perfect film's by the least movement, which also names any vacant site, and a distance from the defect is from the nearest of that site and its H. r²SCAN and LAK are meta-GGAs, and HSE06 is a screened hybrid. A shift is a core electron's binding energy, as XPS sees it, less its element's mean in the perfect cell. An initial-state shift has no hole, and is that of the depth of r²SCAN's 1s level, for the metals too. A shift with the hole comes from the cost in total energy of taking an electron from one atom's O 1s, In 3d, Ga 2p or Zn 2p shell and out of the cell, while the valence electrons relax, without spin, and the atoms and the other core electrons are held. That cost less the 1s level's depth is set against its mean over eight O, or two atoms of that metal, drawn at random from the perfect cell, and the difference is added to the initial-state shift. A defect's cell is aligned with the perfect one on the levels of the half of the atoms that lie furthest from the defect. The atoms described are any hydroxyl's O, the nearest metal to any H on metal and, where electrons are trapped, the nearby metal or pair of metals whose spheres gain most s electrons in r²SCAN. Beside an H, those must also match the metals that hold the electrons in our DFT code. If that leaves no O or no metal, the most changed one is added, which is that within 4 Å whose 1s level the defect moves most, up or down. In, Ga and Zn count as bonded to O within 2.65, 2.35 and 2.5 Å, and to H within 2.45, 2.2 and 2.25, and H to O within 1.3.", "film's_making": "The film is modelled by 6 cubic, periodic and stoichiometric cells of 156 atoms, with no surface and no hydrogen of their own. A learned potential cooled each from a melt, at 10 K/ps from 1,900 to 700 K, at no pressure. 2 more of this film's cells were dropped for beginning to crystallise. r²SCAN relaxed the cells to zero pressure, though a cube keeps a shear stress of about 1 GPa, and aged them: it put a vacancy (neutral, and +2) or a proton at each O, or a hydride beside each metal atom, relaxed, undid that and relaxed again, and kept any form that was over 0.04 eV lower with no O–O or metal–metal bond. A wider search can still find lower ones. A sputtered or ALD film isn't made so, and its structure may differ.", "known_errors": "An initial-state shift can have the wrong sign beside a defect: in our first 450 or so defects, r²SCAN's hole added 0.4 to 1.0 eV at a hydroxyl, and took 0.3 to 1.0 eV from a metal with trapped electrons, 0.2 ± 0.1 from a hydride's metal and 0.1 ± 0.2 from an O beside a vacancy. Beside a charged defect that was alone, with no free carriers, the shifts would be roughly 0.2 eV higher for each positive charge and lower for each negative one, which can be 100% of them, and that isn't added. The few drawn atoms leave the zero of the shifts with a hole unsure by about 0.04 eV, or 8% of a shift of 0.5 eV. In five defects' cells, a cutoff of 600 eV or four k-points moved r²SCAN's shifts by at most 0.01 eV, or 2% of their mean size. Between gases, such shifts were within about 5% of those of PySCF with all electrons, though each metal had only two or three gases. No larger cell was tried, and no second code has repeated a film.", "lab_check": "Against hydroxyls' measured O 1s shifts in eight crystalline hydroxides and oxyhydroxides, r²SCAN's were 14% (0.16 eV) off on average, mostly too small, which passes our bar of 25%. LAK's and HSE06's were 12% off. In amorphous InGaZnO₄, ZnGa₂O₄ and ZnAl₂O₄, seven separations of O 1s from a metal's line, less the same in that metal's own oxide, were 92% (0.23 eV) off in r²SCAN, which misses that bar, though the sources themselves scatter by 0.1 to 0.3 eV. The shifts of metal–metal bonds in GaSe and InSe had the right sign and were 33% too small, but are too few for a test. No shift at a vacancy or a hydride was checked.", "series": "XPS shifts: single H atoms in oxygen vacancies in amorphous In–Ga–Zn oxide (In:Ga:Zn = 1:1:4)", "cell": {"name": "cell 1, site 103", "atoms_with_no_defect": "In12 Ga12 Zn48 O84", "side_Å": 12.49, "film's_density_g/cm³": 5.7}, "charge": "+1", "hydrogen_is": "H on metal", "metals_about_the_vacant_site_in_the_perfect_film": "Zn4", "atoms_within_4_Å_of_the_defect_or_described_below,_by_their_numbers_in_this_cell,_xyz_in_Å": "the vacant site: -0.07 0.36 0.14; H 155: 0.00 0.00 0.00; Zn 56: -0.01 0.06 -1.70; Zn 38: -0.07 -1.70 0.55; Zn 69: 0.57 2.62 -0.10; O 119: 1.94 -1.39 1.32; Zn 36: 2.44 0.61 1.33; O 106: -1.44 -1.15 -2.27; Zn 62: -2.55 1.85 0.59; O 148: 1.62 2.41 1.52; O 138: -2.25 -2.06 0.01; O 152: 1.61 -0.77 -2.48; O 118: -0.21 1.79 -2.57; O 95: -1.30 3.16 -0.13; O 122: -2.59 0.64 2.07; O 86: 0.52 -3.14 -0.68; O 81: -3.10 0.93 -1.03; O 91: -0.66 -2.24 2.38; Ga 12: -2.98 -0.88 -1.25; In 11: -1.30 -0.43 3.22; O 98: 2.13 2.82 -1.17; O 128: 0.22 0.87 3.74; Zn 60: -1.27 -3.13 -1.58; Zn 68: 3.29 -0.05 -1.84; Zn 52: 1.57 -2.70 -2.33; Zn 29: 0.62 2.67 3.21; O 151: 3.90 0.76 -0.08", "atoms": [{"line": "O 1s of atom 95", "is": "the most changed O within 4 Å", "neighbours_(and_how_many_O_each_metal_has)": "Zn at 1.95 Å (3 O), Zn at 1.95 Å (4 O), In at 2.17 Å (5 O), In at 2.29 Å (5 O)", "from_the_defect_Å": 3.07, "in_the_perfect_film": "Zn at 2.01 Å (4 O), Zn at 2.03 Å (4 O), In at 2.14 Å (5 O), In at 2.22 Å (5 O)", "moved_from_there_Å": 0.08, "initial-state_shift_in_r²SCAN_eV": 0.9, "of_which_the_change_from_the_perfect_film_eV": 0.45, "shift_with_the_hole_eV": {"r²SCAN": 0.74, "LAK": 0.76, "HSE06": 0.78}}, {"line": "Zn 2p of atom 56", "is": "the nearest metal to an H on metal", "neighbours": "O at 1.95, 1.96 and 1.98 Å; H at 1.70 Å; nearest metal Zn at 2.86 Å", "from_the_defect_Å": 1.7, "in_the_perfect_film": "O at 1.95, 1.96, 1.97 and 1.99 Å; nearest metal Zn at 2.93 Å", "moved_from_there_Å": 0.13, "initial-state_shift_in_r²SCAN_eV": 0.55, "of_which_the_change_from_the_perfect_film_eV": 0.74, "shift_with_the_hole_eV": {"r²SCAN": 0.14, "LAK": 0.09, "HSE06": 0.13}}], "other_atoms_within_4_Å": {"columns": "the atom (and its neighbours), its distance from the defect in Å, its initial-state shift in r²SCAN, and the change in that from the perfect film, in eV", "rows": ["Zn 38 (4 O and 1 H, was 5 O) 1.79 0.52 0.50", "Zn 69 (3 O, was 4 O) 2.36 0.69 0.66", "O 119 (Zn4) 2.73 0.29 0.05", "Zn 36 (4 O) 2.80 0.38 0.08", "O 106 (GaZn3) 2.92 -0.11 -0.03", "Zn 62 (4 O) 2.93 0.49 0.47", "O 148 (InZn3) 3.00 0.06 0.26", "O 138 (GaZn3) 3.05 -0.07 0.05", "O 152 (Zn4) 3.06 0.04 -0.05", "O 118 (InZn3) 3.07 0.03 0.13", "O 122 (In2Zn) 3.18 0.11 -0.22", "O 86 (InZn3) 3.25 0.15 -0.03", "O 81 (GaZn2) 3.29 -0.12 0.08", "O 91 (InZn3) 3.33 0.14 0.03", "Ga 12 (4 O) 3.35 -0.12 0.04", "In 11 (4 O) 3.40 -0.12 -0.09", "O 98 (GaZn3) 3.56 -0.16 0.07", "O 128 (InGaZn) 3.65 -0.12 0.05", "Zn 60 (5 O) 3.73 0.17 0.00", "Zn 68 (4 O) 3.77 0.25 -0.03", "Zn 52 (4 O) 3.90 0.00 -0.04", "Zn 29 (4 O) 3.91 -0.26 0.08", "O 151 (GaZn3) 3.97 0.67 0.02"]}, "initial-state_shifts_in_r²SCAN_of_the_cell's_83_O": {"mean_change_from_the_perfect_film_of_the_14_within_4_Å_eV": 0.06, "greatest_eV": {"here": 0.9, "at_the_same_sites_in_the_perfect_film": 0.8}, "number_over_+0.8_eV": {"here": 1, "at_the_same_sites_in_the_perfect_film": 1}}, "rough_addition_to_the_shifts_beside_the_defect_if_it_were_alone,_with_no_background_or_free_carriers,_as_a_point_charge_in_the_film's_calculated_static_permittivity_eV": 0.22, "mean_seconds_for_one_hole_on_16_vCPUs,_with_the_last_two_starting_from_r²SCAN's_orbitals": {"the start in PBEsol": 162, "r²SCAN": 240, "LAK": 262, "HSE06": 2106}, "run_times": ["r²SCAN ground state, with core levels and field gradients, in VASP, 2 runs (156 atoms): 521 to 739 s each on 16 vCPUs (AMD EPYC).", "single points with a core hole in r²SCAN, then LAK, then HSE06, in VASP, 2 runs (156 atoms): 1,837 to 3,705 s each on 16 vCPUs (AMD EPYC, Intel Xeon).", "LAK ground state, with core levels and field gradients, in VASP (156 atoms): 639 s on 16 vCPUs (AMD EPYC).", "HSE06 ground state, with core levels and field gradients, in VASP (156 atoms): 2,330 s on 16 vCPUs (Intel Xeon)."]}